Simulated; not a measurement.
{"formula": "HfFe4Zn", "space_group": "F-43m", "property": "magnetic moments under pressure", "method": {"name": "r²SCAN, from cells of slightly less and more volume with the shape and atoms relaxed, at 0 K", "program": "dft", "known_error": "In our tests of r²SCAN on three strongly magnetic metals, the net moment's fall with pressure was within 12% of the measured one in two of them, but three times too small in YFe₂, and in 29 crystals whose d ln m/d ln V was 1 or more, another meta-GGA found no magnetic order in half, and typically differed by a factor of two in the rest."}, "notes": ["The values leave out spin–orbit coupling.", "The remaining notes are on the crystal's structure and ground state.", "r²SCAN puts the magnetic metals Cr, Fe and Co too low in energy beside many of their compounds, so one that has been made can seem unstable, most of all where that element is among its competing phases.", "r²SCAN can give a metal moments that are too large, or that the real one lacks, and can choose the wrong order."], "structure": {"cell": {"a": 6.882}, "sites": [["Hf", "4a", 0, 0, 0], ["Fe", "16e", 0.6255, 0.6255, 0.6255], ["Zn", "4c", 0.25, 0.25, 0.25]], "relaxed_in": "r²SCAN", "starting_structure": "a calculated one from the Alexandria database"}, "values": {"log_moment_slope_with_log_volume": 1.29, "hydrostatic_bulk_modulus_GPa": 122}, "ground_state": {"method": "r²SCAN", "program": "dft", "energy_above_hull_meV_per_atom": 86, "magnetic_order": "ferrimagnetic"}, "notes_on_the_results": {"notes": ["With 2% less and more volume (steps of 0.02 in ln V), and the shape and atoms relaxed, in the same magnetic order, the pressure changes by +2.36 and −2.51 GPa, which is a bulk modulus of 122 GPa.", "The integral of the spin density's size, which is 1.92 μB per atom, changes by −2.88% when squeezed and by +2.29% when stretched, so d ln m/d ln V is 1.29. The net moment changes by −0.302 and +0.176 μB per formula unit."]}, "run_times": {"this_property": ["r²SCAN relaxation in a fixed cell, 3 runs (6 atoms, 10×10×10 k-mesh, spin-polarised, 3 steps): 11 to 12 s each on 16 vCPUs (AMD EPYC), summing to 35 s."]}}